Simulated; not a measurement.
{"formula": "FeIr3", "space_group": "I4/mmm", "property": "Bader charges", "method": {"name": "r²SCAN, with Bader's analysis of the density", "program": "our DFT code", "known_error": "In our tests on over 100 crystals, our DFT code's and VASP's mean charges of an element differed by 0.01 e in the median, and by about 0.3 e at most, in perchlorates, where our DFT code's match a calculation with all the electrons."}, "notes": ["Sites are numbered by element in the order of the structure's list, and are given only where an element's atoms differ by 0.05 e or more.", "A Bader charge is not an oxidation state: in a salt it's usually smaller, and in an alloy it also counts how the atoms share the space.", "Our own script averages the atoms' charges, and gives any maximum of the density on a bond between two like atoms of a non-metal or metalloid to those atoms.", "Electrons between the atoms, as in an electride, count as an atom's unless the density has a maximum there.", "The values leave out spin–orbit coupling.", "The remaining notes are on the crystal's structure and ground state.", "r²SCAN puts the magnetic metals Cr, Fe and Co too low in energy beside many of their compounds, so one that has been made can seem unstable, most of all where that element is among its competing phases.", "r²SCAN can give a metal moments that are too large, or that the real one lacks, and can choose the wrong order."], "caution": "The crystal's structure or ground state is in some doubt; see the notes after the results.", "values": {"mean_charges_e": {"Fe": 0.86, "Ir": -0.29}, "charges_of_unlike_sites_e": {"Ir1": -0.23, "Ir2": -0.32}, "mean_basin_volumes_Å3": {"Fe": 9.1, "Ir": 15.4}}, "structure": {"cell": {"a": 3.813, "c": 7.587}, "sites": [["Fe", "2a", 0, 0, 0], ["Ir", "2b", 0, 0, 0.5], ["Ir", "4d", 0, 0.5, 0.25]], "relaxed_in": "r²SCAN", "starting_structure": "a calculated one from the Materials Project"}, "ground_state": {"method": "r²SCAN", "program": "our DFT code", "energy_above_hull_meV_per_atom": 16, "magnetic_order": "ferromagnetic"}, "notes_on_the_results": {"notes": ["The remaining notes are on the crystal's structure and ground state.", "A non-collinear magnetic order, of which none was calculated, is likely to be lower."]}, "run_times": {"this_property": ["Our DFT code, r²SCAN single point with Bader charges (4 atoms, 4,800 k-points, spin-polarised): 87 s on 4 vCPUs (AMD EPYC)."]}}